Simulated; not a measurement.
{"formula": "Eu2OCl3", "space_group": "C2/m", "property": "orbital make-up of the electronic states", "method": {"name": "r²SCAN, with Löwdin's projections of the states", "program": "our DFT code", "known_error": "In our tests on 61 crystals, our DFT code and VASP agreed within 0.05 eV on a centre and 1 point on a share nine times in ten, but another choice of orbitals often changes a share by 10 to 60% of itself, and typically moves a centre by 0.1 eV, or by 0.3 for an early metal's d and 0.7 for a metal's p."}, "notes": ["Our DFT code projects the states on free atoms' orbitals, made orthogonal by Löwdin's method, and our own script averages over energy, so counts and shares are approximate.", "A shell's centre is the mean energy of the middle 80% of its filled states, over all its element's atoms, and its marks are the means around their 10% and 90% points. Its count includes its share of the bonds, so a formally empty shell has one too.", "What a shell has below the lowest energy that is counted, as in the 2s bands of N, O and F, is left out, so its count can be short.", "Energies are from the Fermi level, and states are counted down to −12 eV. A shell may have gaps between its marks, so its centre is a mean and needn't be a level. Weight in a distant band can pull a mark far out, and the centre too.", "Densities of states are of both spins, and are converged to about 5%, except beside narrow peaks and in dips. Those at the Fermi level are averaged over about 0.1 eV, so beside a steep edge they take in its tail.", "The rest of the states lies in shells that aren't named, such as most elements' outer s, or in no orbital, as between the atoms. Most metals' empty p shells aren't projected on, so their neighbours' counts and shares take in part of that weight.", "The d shell of Eu is wide enough to take in part of the neighbours' states, so its weight in the filled states and at the Fermi level can be too high.", "These states are calculated without spin–orbit coupling, which would split Eu 4f.", "The remaining notes are on the crystal's structure and ground state.", "r²SCAN can make the volume of a compound of divalent Eu 5% too small. It also binds trivalent Eu too weakly, by about 0.6 eV for each Eu atom beyond its usual error, in our test against measurement.", "r²SCAN can choose the wrong magnetic order in a metal."], "caution": "The crystal's structure or ground state is in some doubt; see the notes after the results.", "values": {"filled_shells": {"Eu 5d": {"electrons_per_atom": 1.1, "centre_eV": -3.82, "lower_mark_eV": -4.8, "upper_mark_eV": -2.7}, "Eu 4f": {"electrons_per_atom": 6.5, "centre_eV": -0.68, "lower_mark_eV": -1.2, "upper_mark_eV": -0.3}, "O 2p": {"electrons_per_atom": 4.8, "centre_eV": -2.99, "lower_mark_eV": -4.0, "upper_mark_eV": -2.4}, "Cl 3p": {"electrons_per_atom": 5.4, "centre_eV": -3.7, "lower_mark_eV": -4.8, "upper_mark_eV": -2.7}}, "states_at_the_fermi_level_per_eV_per_atom": 1.58, "mean_states_per_eV_per_atom_in_ranges_from_the_fermi_level": {"−1.5 to 0 eV": 1.44, "−0.3 to 0 eV": 0.56, "0 to 0.3 eV": 0.56, "0 to 1.5 eV": 0.11}, "shares_at_the_fermi_level_percent": {"Eu 4f": 94, "Cl 3p": 2, "O 2p": 2, "Eu 5d": 1, "the rest": 1}, "states_at_the_fermi_level_per_eV_per_atom_of_its_element": {"Eu 5d": 0.063, "Eu 4f": 4.44, "O 2p": 0.2, "Cl 3p": 0.069}}, "structure": {"cell": {"a": 15.719, "b": 4.049, "c": 10.457, "beta": 117.37}, "sites": [["Eu", "4i", 0.0936, 0, 0.446], ["Eu", "4i", 0.3633, 0, 0.2008], ["O", "4i", 0.0719, 0, 0.6511], ["Cl", "4i", 0.161, 0, 0.0083], ["Cl", "4i", 0.2739, 0, 0.3849], ["Cl", "4i", 0.4466, 0, 0.7592]], "relaxed_in": "r²SCAN", "starting_structure": "a guess, made by putting other elements into another crystal's structure, and relaxing or resizing it with learned potentials"}, "ground_state": {"method": "r²SCAN", "program": "our DFT code", "energy_above_hull_meV_per_atom": 12, "magnetic_order": "ferromagnetic", "kind_of_order_is_decided_in_this_method": false}, "notes_on_the_results": {"notes": ["Within 1.5 eV of the Fermi level the density of states, per eV and atom and averaged over about 0.1 eV, is highest (4.37) at −0.50 eV. It stays above half of that from −0.62 to −0.38 eV. Within 1.5 eV of the Fermi level it is lowest (0.000) at +1.15 eV.", "The remaining notes are on the crystal's structure and ground state.", "Its Eu has a moment of about 6 μB, which marks it as trivalent, or nearly so. The real trivalent ion has no moment in its ground state, since its orbital moment, which is left out here, cancels its spin. r²SCAN also puts its one empty majority-spin 4f level at or just above the Fermi level, which closes any real gap or makes it far too narrow.", "The magnetic order is undecided, since the lowest states are too close to rank with confidence.", "r²SCAN puts europium's filled 4f states too high, which often closes a gap, and then makes its magnetic order unreliable. In that functional the crystal's electrons nearly fill whole bands, so the real one may well be a semiconductor."]}, "run_times": {"this_property": ["Our DFT code, r²SCAN single point with density of states (12 atoms, 10×10×10 k-mesh, 18×18×18 k-mesh for the density of states, spin-polarised): 7.8 min on 16 vCPUs (AMD EPYC)."]}}